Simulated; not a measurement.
{"formula": "CsAgLaBr6", "space_group": "C2", "property": "refractive index and optical absorption", "method": {"name": "r²SCAN+rVV10 by independent particles, moved to HSE06's gap, without excitons, local fields, phonons or spin–orbit coupling", "program": "dft", "known_error": "We have no test on magnets, and in our tests on 54 other crystals with direct gaps over 1.2 eV, it missed the refractive index measured below the gap by 3% on average."}, "notes": ["The onsets share the error of HSE06's gap. We have no test on such magnets, and in our tests on 44 magnetic insulators of 3d metals HSE06 missed the measured gap by 0.7 eV on average.", "The remaining notes are on the crystal's structure and ground state.", "Without a U, the gap in r²SCAN+rVV10 of a compound with moments on an open d shell can be several times too narrow.", "r²SCAN+rVV10 can choose the wrong magnetic order, or give one to a crystal that really has none."], "caution": "Some of these results are doubtful; see the notes after them.", "structure": {"cell": {"a": 7.615, "b": 11.337, "c": 8.349, "beta": 97.64}, "sites": [["Cs", "2a", 0, 0, 0], ["Ag", "2b", 0, 0.2783, 0.5], ["La", "2b", 0, 0.6513, 0.5], ["Br", "4c", 0.154, 0.44, 0.6875], ["Br", "4c", 0.1866, 0.1194, 0.6717], ["Br", "4c", 0.2127, 0.773, 0.7581]], "relaxed_in": "r²SCAN+rVV10", "starting_structure": "a calculated one from the Alexandria database"}, "values": {"refractive_index_at_long_wavelengths": 1.98, "electronic_permittivity": 3.93, "refractive_index_at_589_nm": 2.35, "refractive_index_at_589_nm_by_polarisation": {"at 19° from a": 1.75, "at 27° from c": 2.15, "at 7° from b": 3.01}, "birefringence_at_long_wavelengths": 0.417, "birefringence_at_589_nm": 1.256, "abbe_number": null, "onset_of_direct_absorption_at_1_per_μm_eV": 1.32, "onset_above_band_gap_eV": 0.06, "onset_of_direct_absorption_at_10_per_μm_eV": 1.32, "direct_absorption_at_589_nm_per_μm": 16, "efficiency_of_an_ideal_solar_cell_0.5_μm_thick_by_direct_absorption_percent": 18.7}, "ground_state": {"method": "r²SCAN+rVV10", "program": "dft", "energy_above_hull_meV_per_atom": 131, "magnetic_order": "antiferromagnetic"}, "notes_on_the_results": {"notes": ["Every transition is moved up by 0.75 eV, which makes the least direct gap 1.32 eV, as in HSE06. The band gap in HSE06 is 1.26 eV, and without phonons nothing is absorbed between the two.", "The transition across r²SCAN+rVV10's least direct gap is weak: its Kane energy 2|p|²/m is 0.05 eV, as a mean over polarisations. No transition at that point up to 3.0 eV higher has a mean Kane energy of 1 eV. But absorption is strong just above that gap, so the transition across the least direct gap doesn't describe the edge.", "Some polarisation reaches 1 per μm at 1.32 eV, but from 1.43 to 1.77 eV none does, and only at 1.81 eV do they all. The first polarisation lies along b and the last at 44° from a, 47° apart. In between, the strongest absorption falls back to 0.00 per μm, at 1.52 eV.", "Up to 8 eV, the mean ε₂, smoothed by 0.1 eV, has 5 peaks, of which the lowest in energy and the most prominent are 2.9 at 2.2 eV, 0.90 at 3.0 eV, 2.1 at 3.8 eV and 3.0 at 6.3 eV.", "Light of 589 nm lies above the direct gap, so the index there is the real part of a complex one, which we haven't tested and which can change fast with the wavelength. The mean index doesn't rise from 656 nm to 486, where it is 2.11 and 1.59, so it has no Abbe number.", "Sunlight (AM1.5G) offers 37.0 mA/cm² above the band gap of 1.26 eV, of which a film 500 nm thick on a mirror, with no reflection at its front, absorbs 21.4 by direct transitions. With only the radiative loss of a perfect absorber with that gap, a film's efficiency would be 18.7%. That is as uncertain as the absorption near the edge.", "The shift exceeds the gap that it corrects, so the strength of the absorption near the edge is uncertain. Where that absorption is strong, the index is uncertain too, even at long wavelengths. In a magnet one shift for all transitions is crude, and those within an ion's own shell, which colour many such crystals, are missing. r²SCAN+rVV10 misplaces the f levels of La, so the transitions from or to them are unreliable.", "A weaker band lies below the main absorption, and the onset at 1 per μm may be either's.", "The remaining notes are on the crystal's structure and ground state.", "The crystal's relaxation moved far from the starting structure."]}, "run_times": {"this_property": ["HSE06 single point with band energies (18 atoms, 12 k-points, bands at 8 k-points, spin-polarised): 1.7 min on 32 vCPUs (Intel Xeon).", "r²SCAN+rVV10 single point with independent-particle optics (18 atoms, 72 k-points, 224 bands, k·p interpolation between the k-points, spin-polarised): 4.2 min on 16 vCPUs (Intel Xeon).", "r²SCAN+rVV10 single point with independent-particle optics (18 atoms, 72 k-points, 1 k-point for the optics, 56 empty bands, spin-polarised): 2.3 min on 16 vCPUs (Intel Xeon).", "Together these used 2.6 vCPU-hours."]}}